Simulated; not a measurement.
{"formula": "C24H34O14", "space_group": "P-1", "property": "band gap", "method": {"name": "HSE06, without phonons or spin–orbit coupling, but for the values that name the coupling", "program": "dft", "known_error": "In our tests on crystals of molecules or rare-gas atoms, HSE06's gap was 2 to 4.6 eV narrower than our G₀W₀'s and 3.8 narrower than one measured band gap, though 0.3 above one edge of absorption."}, "notes": ["Coordinates of k are in the reciprocal axes of the conventional cell."], "values": {"band_gap_eV": 5.01, "gap_type": "indirect, but nearly direct", "valence_top_at": "zone-boundary point k = (0, 0.5, 0)", "conduction_bottom_at": "zone-boundary point k = (0, 0.5, −0.5)", "least_direct_gap_eV": 5.04, "least_direct_gap_at": "zone-boundary point k = (0, 0.5, −0.5)", "band_gap_with_spin_orbit_eV": 5.01}, "structure": {"cell": {"a": 8.835, "b": 9.227, "c": 9.09, "alpha": 90.94, "beta": 107.23, "gamma": 116.8}, "sites": [["C", "2i", 0.0482, 0.4297, 0.1298], ["C", "2i", 0.0575, 0.6698, 0.0182], ["C", "2i", 0.0973, 0.3529, 0.2695], ["C", "2i", 0.1086, 0.6002, 0.1472], ["C", "2i", 0.1216, 0.7269, 0.4048], ["C", "2i", 0.1185, 0.8524, 0.0375], ["C", "2i", 0.2286, 0.7081, 0.3049], ["C", "2i", 0.2504, 0.8017, 0.5683], ["C", "2i", 0.2704, 0.3408, 0.2899], ["C", "2i", 0.3104, 0.2605, 0.4281], ["C", "2i", 0.3021, 0.95, 0.0158], ["C", "2i", 0.348, 0.1244, -0.0017], ["H", "2i", 0.0125, 0.7709, 0.7421], ["H", "2i", 0.0126, 0.6064, 0.403], ["H", "2i", 0.0205, 0.8773, 0.953], ["H", "2i", 0.0632, 0.8056, 0.3587], ["H", "2i", 0.1159, 0.4229, 0.377], ["H", "2i", 0.1279, 0.8997, 0.1523], ["H", "2i", 0.2584, 0.2724, 0.1847], ["H", "2i", 0.265, 0.2623, 0.879], ["H", "2i", 0.3126, 0.6568, 0.3699], ["H", "2i", 0.2986, 0.8922, 0.908], ["H", "2i", 0.3221, 0.8307, 0.2929], ["H", "2i", 0.3372, 0.0726, 0.4895], ["H", "2i", 0.318, 0.4122, 0.7276], ["H", "2i", 0.3844, 0.4646, 0.3117], ["H", "2i", 0.362, 0.7407, 0.7564], ["H", "2i", 0.3859, 0.5317, 0.8854], ["H", "2i", 0.41, 0.9495, 0.1122], ["O", "2i", 0.2225, 0.1406, 0.8936], ["O", "2i", 0.2633, 0.6902, 0.6521], ["O", "2i", 0.3238, 0.1274, 0.395], ["O", "2i", 0.3266, 0.3114, 0.5598], ["O", "2i", 0.3001, 0.4207, 0.8272], ["O", "2i", 0.3426, 0.9508, 0.6189], ["O", "2i", 0.4944, 0.2441, 0.0758]], "relaxed_in": "r²SCAN+rVV10", "starting_structure": "a measured one from the Crystallography Open Database"}, "ground_state": {"method": "r²SCAN+rVV10", "program": "dft", "energy_above_hull_meV_per_atom": 124, "band_gap_eV": 4.15, "magnetic_order": "none"}, "notes_on_the_results": {"notes": ["Spin–orbit coupling doesn't change the gap in r²SCAN on this structure, and so is taken not to change HSE06's.", "The remaining notes are on the crystal's structure and ground state.", "Its volume ends 8% smaller than in the measured structure from which it began. The calculation leaves out thermal and zero-point expansion."]}, "run_times": {"this_property": ["HSE06 single point with band energies (72 atoms, 12 k-points, bands at 8 k-points): 23 s on 32 vCPUs (Intel Xeon).", "r²SCAN single point, 2 runs (72 atoms): 10 s (18 k-points) and 35 s (80 k-points) on 16 vCPUs (Intel Xeon).", "r²SCAN single point with band energies, 2 runs (72 atoms, 18 k-points): 26 s (bands at 44 k-points) and 72 s (bands at 96 k-points) on 16 vCPUs (Intel Xeon).", "r²SCAN+SOC single point with band energies (72 atoms, 18 k-points, with a search for the band edges over many further k-points): 56 s on 16 vCPUs (Intel Xeon).", "Together these used 65 vCPU-minutes.", "Of these, the runs added for a study of the band edges with spin–orbit coupling (methods run: r²SCAN, r²SCAN+SOC) used 53 vCPU-minutes.", "A calculation may also rest on runs that weren't added for it."]}}